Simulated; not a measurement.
{"formula": "Ti4InGeC2", "space_group": "P-6m2", "property": "Bader charges", "method": {"name": "r²SCAN, with Bader's analysis of the density", "program": "our DFT code", "known_error": "In our tests on over 100 crystals, our DFT code's and VASP's mean charges of an element differed by 0.01 e in the median, and by about 0.3 e at most, in perchlorates, where our DFT code's match a calculation with all the electrons."}, "notes": ["Sites are numbered by element in the order of the structure's list, and are given only where an element's atoms differ by 0.05 e or more.", "A Bader charge is not an oxidation state: in a salt it's usually smaller, and in an alloy it also counts how the atoms share the space.", "Our own script averages the atoms' charges, and gives any maximum of the density on a bond between two like atoms of a non-metal or metalloid to those atoms.", "Electrons between the atoms, as in an electride, count as an atom's unless the density has a maximum there."], "values": {"mean_charges_e": {"Ti": 1.51, "In": -0.83, "Ge": -1.02, "C": -2.09}, "charges_of_unlike_sites_e": {"Ti1": 1.53, "Ti2": 1.48}, "mean_basin_volumes_Å3": {"Ti": 9.7, "In": 25.5, "Ge": 21.9, "C": 13.4}}, "structure": {"cell": {"a": 3.11, "c": 13.516}, "sites": [["Ti", "2g", 0, 0, 0.3461], ["Ti", "2h", "1/3", "2/3", 0.1791], ["In", "1a", 0, 0, 0], ["Ge", "1d", "1/3", "2/3", 0.5], ["C", "2i", "2/3", "1/3", 0.2611]], "relaxed_in": "r²SCAN", "starting_structure": "a calculated one from the Open Quantum Materials Database"}, "ground_state": {"method": "r²SCAN", "program": "our DFT code", "energy_above_hull_meV_per_atom": 9, "magnetic_order": "none"}, "run_times": {"this_property": ["Our DFT code, r²SCAN single point with Bader charges (8 atoms, 1,024 k-points): 22 s on 4 vCPUs (AMD EPYC)."]}}